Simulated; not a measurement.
{"formula": "C10H16BrN3", "space_group": "Cc", "property": "Bader charges", "method": {"name": "r²SCAN+rVV10, with Bader's analysis of the density", "program": "our DFT code", "known_error": "In our tests on over 100 crystals, our DFT code's and VASP's mean charges of an element differed by 0.01 e in the median, and by about 0.3 e at most, in perchlorates, where our DFT code's match a calculation with all the electrons."}, "notes": ["Sites are numbered by element in the order of the structure's list, and are given only where an element's atoms differ by 0.05 e or more.", "A Bader charge is not an oxidation state: in a salt it's usually smaller, and in an alloy it also counts how the atoms share the space.", "Our own script averages the atoms' charges, and gives any maximum of the density on a bond between two like atoms of a non-metal or metalloid to those atoms.", "The remaining notes are on the crystal's structure and ground state.", "In a crystal of molecules, the gap in r²SCAN+rVV10 was typically 35 to 45% narrower than by G₀W₀ in our tests."], "values": {"mean_charges_e": {"C": 0.2, "H": 0.17, "N": -1.31, "Br": -0.75}, "charges_of_unlike_sites_e": {"C1": -0.05, "C2": -0.06, "C3": -0.02, "C4": -0.06, "C5": 0.03, "C6": 0.03, "C7": 0.37, "C8": -0.05, "C9": -0.05, "C10": 1.83, "H1": 0.07, "H2": 0.48, "H3": 0.47, "H4": 0.03, "H5": 0.01, "H6": 0.03, "H7": 0.01, "H8": 0.46, "H9": 0.03, "H10": 0.01, "H11": 0.47, "H12": 0.04, "H13": 0.04, "H14": 0.03, "H15": 0.47, "H16": 0.05}, "mean_basin_volumes_Å3": {"C": 9.7, "H": 5.7, "N": 15.8, "Br": 43.4}}, "structure": {"cell": {"a": 10.169, "b": 11.779, "c": 10.255, "beta": 109.04}, "sites": [["C", "4a", 0, 0.0032, 0], ["C", "4a", 0.0214, 0.1658, 0.8118], ["C", "4a", 0.1217, 0.0672, 0.0294], ["C", "4a", 0.1308, 0.1489, 0.9339], ["C", "4a", 0.2275, 0.1231, 0.2798], ["C", "4a", 0.2398, 0.0497, 0.1615], ["C", "4a", 0.3538, 0.1082, 0.4078], ["C", "4a", 0.3899, 0.4795, 0.3787], ["C", "4a", 0.4005, 0.3986, 0.284], ["C", "4a", 0.4256, 0.1818, 0.646], ["H", "4a", 0.0314, 0.2281, 0.7376], ["H", "4a", 0.0427, 0.4553, 0.1267], ["H", "4a", 0.0782, 0.3996, 0.2915], ["H", "4a", 0.1333, 0.1, 0.3032], ["H", "4a", 0.2178, 0.2124, 0.2486], ["H", "4a", 0.2258, 0.1983, 0.9549], ["H", "4a", 0.2435, 0.0396, 0.6924], ["H", "4a", 0.2653, 0.2426, 0.4922], ["H", "4a", 0.2959, 0.4699, 0.8577], ["H", "4a", 0.3382, 0.0697, 0.1447], ["H", "4a", 0.318, 0.3057, 0.7041], ["H", "4a", 0.3155, 0.387, 0.1881], ["H", "4a", 0.3597, 0.0202, 0.4435], ["H", "4a", 0.4494, 0.1261, 0.3841], ["H", "4a", 0.4549, 0.2438, 0.8381], ["H", "4a", 0.4925, 0.4392, 0.073], ["N", "4a", 0.0325, 0.3903, 0.188], ["N", "4a", 0.3434, 0.1844, 0.5154], ["N", "4a", 0.4027, 0.2545, 0.7361], ["Br", "4a", 0.0963, 0.368, 0.5387]], "relaxed_in": "r²SCAN+rVV10", "starting_structure": "a measured one from the Crystallography Open Database"}, "ground_state": {"method": "r²SCAN+rVV10", "program": "our DFT code", "energy_above_hull_meV_per_atom": 100, "magnetic_order": "none"}, "notes_on_the_results": {"notes": ["The basins leave out 4% of the cell, where the density is under 0.001 electrons per bohr³."]}, "run_times": {"this_property": ["Our DFT code, r²SCAN+rVV10 single point with Bader charges (60 atoms, 96 k-points): 36 s on 16 vCPUs (AMD EPYC)."]}}